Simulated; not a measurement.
{"formula": "LaSc2Ag2Sn2", "space_group": "R-3m", "property": "optical response and colour of a metal", "method": {"name": "r²SCAN", "program": "dft", "known_error": "In our tests on 21 metals, its reflectance near 633 nm missed the measured one by 4 percentage points in the median, but by 19 to 28 in copper, TiN and AuAl₂, and in an earlier test by 38 in VN."}, "notes": ["The spectrum is that of independent particles, without local fields or spin–orbit coupling. The free electrons' damping isn't calculated, but taken as 0.1 eV. The transitions between bands are smeared by 0.1 eV, and their lifetimes, which would smooth peaks and dips, are left out.", "A reflectance is a flat surface's at normal incidence, and the colour is that of its mirror reflection in daylight. They and ε are means over polarisations. The film is free-standing and has that mean ε, and the sunlight is AM1.5G. The sphere is far smaller than the wavelength, and a value for a range is a mean over photon energy.", "r²SCAN puts the filled d bands of Ag too high, so any transitions from them begin too low, in a true metal by some tenths of an eV. r²SCAN misplaces the f levels of La, so the transitions from or to them are unreliable.", "The lowest plasmon is taken as the first energy at which ε₁ rises through zero with an ε₂ under 2, or under 5 if that zero is sharp. The strongest peak of energy loss can lie far higher. Over 8 eV ε₁ often grazes zero, so the plasmon can be many eV wide, and another zero could have counted. Its energy hasn't been tested against measurement."], "values": {"unscreened_plasma_energy_of_free_electrons_eV": 2.5, "least_unscreened_plasma_energy_over_polarisations_eV": 2.37, "polarisation_of_plasmon_and_onset": "along c", "lowest_plasmon_eV": 12.52, "interband_onset_eV": null, "reflectance_percent": {"450 nm": 47, "550 nm": 49, "633 nm": 50, "650 nm": 49}, "permittivity_at_633_nm": {"ε1": 8.6, "ε2": 21}, "interband_ε2": {"0.5 eV": 17, "0.75 eV": 13, "1 eV": 14, "1.25 eV": 15, "1.5 eV": 17, "2 eV": 21, "3 eV": 14, "5 eV": 8.4}, "colour_CIELAB": {"L*": 75, "a*": 1, "b*": 2, "C*": 3}, "sunlight_absorbed_by_an_opaque_piece_percent": 53, "daylight_through_a_10_nm_film_percent": 24, "width_of_hyperbolic_range_eV": 0.0, "absorption_of_a_small_sphere_in_water_um2_per_um3": {"400 to 700 nm": 13, "700 to 1350 nm": 4.2}, "mean_interband_ε2_from_800_to_2500_nm": 14}, "structure": {"cell": {"a": 4.732, "c": 25.979}, "sites": [["La", "3a", 0, 0, 0], ["Sc", "6c", 0, 0, 0.1369], ["Ag", "6c", 0, 0, 0.4444], ["Sn", "6c", 0, 0, 0.2574]], "relaxed_in": "r²SCAN", "starting_structure": "a calculated one from the Alexandria database"}, "ground_state": {"method": "r²SCAN", "program": "dft", "energy_above_hull_meV_per_atom": 87, "magnetic_order": "none"}, "notes_on_the_results": {"notes": ["The free electrons' plasma energy is 2.50 eV (2.4 across c and 2.7 along c). The plasmon is given for light polarised along c, where the crystal conducts best. That polarisation's ε₁ first rises through zero at 0.69 eV, but with an ε₂ of 13 that is too damped to count as a plasmon. The lowest zero that is sharp, or has little loss, is the plasmon at 12.52 eV.", "Up to 8 eV, the mean ε₂ of the transitions between bands has local peaks of 20 at 1.9 eV and 6.8 at 6.2 eV. For light polarised along c, the ε₂ of the transitions between bands is already over 1 at 0.3 eV, the lowest energy that is looked at, so no onset is given. A clear window, in which it stays under 1 just above the plasmon, is looked for only where the plasmon lies under 5 eV.", "At 633 nm, depending on the polarisation, it reflects 51% across c and 47% along c, a contrast of 3 points by the unrounded values.", "The absorption of a small sphere of it in water has no strong, clear peak between 0.5 and 5 eV, but rises to 61 μm² per μm³ by 5 eV. The sphere's plasmon needs ε₁ near −3.5 and a small ε₂.", "From 3.19 eV to 3.63 eV, ε₁ is negative for one polarisation and positive for another, and that is the widest of several such stretches. But to count as hyperbolic it has to be larger in size than ε₂ in both, and no such range is 0.05 eV wide. Within that stretch it comes nearest at 3.51 eV, where ε is 1.8 + 13i across c and −1.7 + 12i along c."]}, "run_times": {"this_property": ["r²SCAN single point with independent-particle optics (7 atoms, 400 k-points, 121 bands, k·p interpolation between the k-points): 65 s on 4 vCPUs (AMD EPYC)."]}}